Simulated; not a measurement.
{"formula": "Rb2GeOSe2", "space_group": "C2/m", "property": "spin–orbit splittings at the band edges", "method": {"name": "r²SCAN with spin–orbit coupling", "program": "dft", "known_error": "In our tests on 11 semiconductors with no atom heavier than tellurium, r²SCAN's split-off energies were typically 5% under the measured ones (in Carrier and Wei, arXiv:cond-mat/0403409), while its gaps are usually too narrow, and its spin splittings have had only one test against measurement (Sakano et al., arXiv:1205.3005)."}, "notes": ["The bands, and so the gap, were made self-consistent with spin–orbit coupling, with no atom moved.", "The crystal has an inversion, which with time reversal keeps every level twofold, so no band's spins are split.", "Coordinates of k are in the reciprocal axes of the conventional cell.", "The remaining notes are on the crystal's structure and ground state.", "The gap in r²SCAN+rVV10 is typically 20 to 30% too narrow, by our tests."], "values": {"r²SCAN_gap_without_the_coupling_eV": 2.74, "r²SCAN_gap_with_the_coupling_eV": 2.7, "valence_top_at": "zone-boundary point k = (1, 0, −0.5)", "conduction_bottom_at": "Γ", "valence_spin_splitting_meV": 0, "valence_spin_splitting_coefficient_α_eV_Å": 0, "conduction_spin_splitting_meV": 0, "conduction_spin_splitting_coefficient_α_eV_Å": 0}, "structure": {"cell": {"a": 14.153, "b": 6.786, "c": 9.858, "beta": 130.78}, "sites": [["Rb", "4i", 0.0677, 0, 0.309], ["Rb", "4i", 0.2962, 0, 0.187], ["Ge", "4i", 0.3923, 0, 0.8322], ["O", "4g", 0, 0.3112, 0], ["Se", "4i", 0.2031, 0, 0.7631], ["Se", "4i", 0.3924, 0, 0.6006]], "relaxed_in": "r²SCAN+rVV10", "starting_structure": "a calculated one, made by putting other elements into a structure from the Materials Project or the Crystallography Open Database and relaxing it with the learned potential PET-OMat"}, "ground_state": {"method": "r²SCAN+rVV10", "program": "dft", "energy_above_hull_meV_per_atom": 34, "magnetic_order": "none"}, "notes_on_the_results": {"notes": ["Without the coupling, neither edge is a threefold level that lies clear of the other bands, so no split-off energy is given."]}, "run_times": {"this_property": ["r²SCAN single point, 2 runs (12 atoms): 14 s (36 k-points) and 41 s (120 k-points) on 4 vCPUs (Intel Xeon).", "r²SCAN single point with band energies (12 atoms, 36 k-points, bands at 67 k-points): 8 s on 16 vCPUs (AMD EPYC).", "r²SCAN single point with band energies (12 atoms, 36 k-points, bands at 21 k-points): 26 s on 4 vCPUs (Intel Xeon).", "r²SCAN+SOC single point with band energies (12 atoms, 36 k-points, with a search for the band edges over many further k-points): 27 s on 16 vCPUs (Intel Xeon).", "Together these used 15 vCPU-minutes."]}}